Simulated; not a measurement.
{"formula": "CaVP2O7", "space_group": "P2_1/c", "property": "electric field gradients and quadrupole couplings", "method": {"name": "r²SCAN+U (U = 1 eV on V)", "program": "dft", "known_error": "In our tests on 74 crystals, none a known magnet or with a U, 83 quadrupole couplings lay typically 10% from the measured ones, but small ones can be far off, and in four salts with nearly degenerate d orbitals Fe's Mössbauer splittings were mostly 1.6 to 3 times too large."}, "notes": ["The gradients are for atoms at rest. Vzz is the tensor's principal value of largest size. A coupling is the size of eQVzz/h, for the isotope's tabulated quadrupole moment Q (Stone, IAEA, INDC(NDS)-0833, 2021). A site's number counts its element's sites in the structure's order.", "The gradients are those of the magnetic state, whose order, uneven filling of the orbitals or slight distortion can give a site a gradient or an asymmetry that the structure's symmetry forbids. Where it makes a site's atoms differ, the largest is given. An NQR line leaves out the hyperfine field of that order, which would split it.", "The remaining notes are on the crystal's structure and ground state.", "In our tests on oxides, the gap in r²SCAN with a U missed measured ones by 0.5 eV on average, and was about as often too wide as too narrow.", "r²SCAN+U can choose the wrong magnetic order, or give one to a crystal that really has none."], "structure": {"cell": {"a": 7.365, "b": 8.755, "c": 9.121, "beta": 116.64}, "sites": [["Ca", "4e", 0.2371, 0.0512, 0.3852], ["V", "4e", 0.2641, 0.0689, 0.8799], ["P", "4e", 0.0333, 0.7497, 0.9695], ["P", "4e", 0.4617, 0.732, 0.2692], ["O", "4e", 0.0219, 0.1069, 0.6381], ["O", "4e", 0.0552, 0.607, 0.3859], ["O", "4e", 0.1042, 0.2326, 0.9481], ["O", "4e", 0.2515, 0.6996, 0.1104], ["O", "4e", 0.3851, 0.2416, 0.2996], ["O", "4e", 0.4525, 0.6231, 0.8568], ["O", "4e", 0.4881, 0.589, 0.3731]], "relaxed_in": "r²SCAN+U (U = 1 eV on V)", "starting_structure": "a calculated one from the Materials Project"}, "values": {"sites": {"Ca": {"Vzz_1e21_V_per_m2": 4.39, "asymmetry": 0.2, "isotope": "43Ca", "quadrupole_coupling_size_MHz": 4.33, "highest_NQR_line_MHz": 0.924}, "V": {"Vzz_1e21_V_per_m2": -0.92, "asymmetry": 0.74, "Vzz_axis": "at 45° to its shortest bond (to O)", "isotope": "51V", "quadrupole_coupling_size_MHz": 1.16, "highest_NQR_line_MHz": 0.234}, "P1": {"Vzz_1e21_V_per_m2": 6.5, "asymmetry": 0.13}, "P2": {"Vzz_1e21_V_per_m2": 6.35, "asymmetry": 0.09}, "O1": {"Vzz_1e21_V_per_m2": 9.43, "asymmetry": 0.17, "isotope": "17O", "quadrupole_coupling_size_MHz": 5.84, "highest_NQR_line_MHz": 1.74}, "O2": {"Vzz_1e21_V_per_m2": 9.12, "asymmetry": 0.44, "isotope": "17O", "quadrupole_coupling_size_MHz": 5.65, "highest_NQR_line_MHz": 1.64}, "O3": {"Vzz_1e21_V_per_m2": 9.44, "asymmetry": 0.18, "isotope": "17O", "quadrupole_coupling_size_MHz": 5.84, "highest_NQR_line_MHz": 1.74}, "O4": {"Vzz_1e21_V_per_m2": 14.4, "asymmetry": 0.29, "isotope": "17O", "quadrupole_coupling_size_MHz": 8.92, "highest_NQR_line_MHz": 2.63}, "O5": {"Vzz_1e21_V_per_m2": 9.4, "asymmetry": 0.34, "isotope": "17O", "quadrupole_coupling_size_MHz": 5.82, "highest_NQR_line_MHz": 1.71}, "O6": {"Vzz_1e21_V_per_m2": 8.88, "asymmetry": 0.45, "isotope": "17O", "quadrupole_coupling_size_MHz": 5.5, "highest_NQR_line_MHz": 1.59}, "O7": {"Vzz_1e21_V_per_m2": 9.25, "asymmetry": 0.57, "isotope": "17O", "quadrupole_coupling_size_MHz": 5.73, "highest_NQR_line_MHz": 1.63}}}, "ground_state": {"method": "r²SCAN+U", "program": "dft", "energy_above_hull_meV_per_atom": 22, "magnetic_order": "antiferromagnetic"}, "notes_on_the_results": {"notes": ["By Löwdin's projections, V's d orbitals hold 3.50 electrons, and dxy + dx²−y² − (dxz + dyz)/2 − dz² is +0.06, with z along the axis of Vzz. These counts move charge from anions to cations, so they compare only between sites with like neighbours, and to about 0.03 electron. A positive imbalance makes Vzz more positive, but uneven p orbitals, which aren't counted, often outweigh it.", "The remaining notes are on the crystal's structure and ground state.", "Another structure of this formula, one from the Materials Project in space group P-1, lies 22 meV per atom below the crystal."]}, "run_times": {"this_property": ["r²SCAN+U single point with electric field gradients (44 atoms, 72 k-points, spin-polarised): 99 s on 16 vCPUs (AMD EPYC).", "r²SCAN+U single point (44 atoms, 72 k-points, spin-polarised): 1.8 min on 16 vCPUs (AMD EPYC).", "Together these used 55 vCPU-minutes."]}}